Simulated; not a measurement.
{"formula": "MnNi12Zn3", "space_group": "P4/mmm", "property": "plasma frequency and Fermi velocity", "method": {"name": "r²SCAN", "program": "The DFT code and BoltzTraP2 26.3.1", "known_error": "In our tests on 28 metals, its plasma frequencies missed the measured ones by 13% in the median and were mostly too high, most of all in the magnets Fe and FeSn, at 1.7 and 2.6 times the measured."}, "notes": ["BoltzTraP2 interpolated the bands from 1890 irreducible k-points. The sums over the Fermi surface are at 300 K, without spin–orbit coupling. The plasma frequency is Drude's, unscreened. All electrons are taken to have one mean free path λ, which isn't calculated. Correlations that make electrons heavier are left out.", "These are the figures of the magnetic order that is given, and can change much with that order.", "The remaining notes are on the crystal's structure and ground state.", "r²SCAN can give a metal moments that are too large, or that the real one lacks, and can choose the wrong order."], "structure": {"cell": {"a": 3.542, "c": 14.077}, "sites": [["Mn", "1a", 0, 0, 0], ["Ni", "1c", 0.5, 0.5, 0], ["Ni", "1d", 0.5, 0.5, 0.5], ["Ni", "2h", 0.5, 0.5, 0.25], ["Ni", "4i", 0, 0.5, 0.1256], ["Ni", "4i", 0, 0.5, 0.3753], ["Zn", "1b", 0, 0, 0.5], ["Zn", "2g", 0, 0, 0.2511]], "relaxed_in": "r²SCAN", "starting_structure": "a calculated one from the Alexandria database"}, "values": {"plasma_frequency_eV": 4.47, "rms_fermi_velocity_1e5_m_per_s": 3.47, "resistivity_times_mean_free_path_1e-16_ohm_m2": 10.3, "lowest_plasma_frequency_eV": 4.05, "highest_plasma_frequency_eV": 4.66, "resistivity_times_mean_free_path_along_best_axis_1e-16_ohm_m2": 9.38, "resistivity_times_mean_free_path_along_worst_axis_1e-16_ohm_m2": 13.0, "spin_polarisation_of_current_percent": 31}, "ground_state": {"method": "r²SCAN", "program": "dft", "energy_above_hull_meV_per_atom": 19, "magnetic_order": "ferromagnetic"}, "notes_on_the_results": {"notes": ["The plasma frequency is 4.66 eV in the ab plane and 4.05 along c, with a root mean square of 4.47.", "The resistivity times λ is 9.38 × 10⁻¹⁶ Ω m² in the ab plane and 13.0 along c, with a harmonic mean of 10.3.", "The mean plasma frequency is 3.61 eV for the majority spin and 2.63 eV for the minority spin, which add in squares. In these sums the two spins have 0.19 and 0.50 states per eV and atom, with root-mean-square velocities of 5.32 and 2.41 × 10⁵ m/s. With one relaxation time, the current's spin polarisation is 31%, in favour of the majority spin."]}, "run_times": {"this_property": ["r²SCAN single point with band energies, 22 runs (16 atoms, 1,176 k-points, spin-polarised): from 22 s (bands at 57 k-points) to 2.2 min (bands at 270 k-points) on 16 vCPUs, summing to 22 min.", "BoltzTraP2, band interpolation and Boltzmann transport, 5 runs (16 atoms): from 12 s (30 bands, 57 irreducible k-points) to 40 s (31 bands, 1,890 irreducible k-points) on 4 vCPUs (AMD EPYC), summing to 1.8 min.", "Together these used 6.0 vCPU-hours."]}}